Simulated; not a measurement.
{"formula": "CoO", "space_group": "R-3m", "property": "the elastic constants, and the bulk, shear and Young's moduli", "method": {"name": "small strains, starting from the crystal as relaxed in rev-vdW-DF2", "program": "VASP 6.6.1", "run_in": "rev-vdW-DF2", "as_run": ["VASP strained the relaxed crystal, in rev-vdW-DF2."], "by_quantity": ["bulk modulus: rev-vdW-DF2, Hill's mean"], "in_general": "The cell is strained slightly along each independent direction, its atoms are relaxed, and the elastic constants are read from the stresses, in the ground state's own method and magnetic order. The moduli are Hill's means for a dense polycrystal at 0 K. They say how a perfect crystal gives at first, and nothing of when it yields or breaks. Our DFT code, VASP or ABINIT gives the forces and stresses, and our own scripts fit the constants to them. Outside our DFT code they also relax the atoms, and they correct VASP's stress for its cutoff.", "caveats": ["The ground state's runs didn't search the filling of the open d or f shell, so a state of lower energy, perhaps with a gap, may have been missed."]}, "notes": ["VASP strained the relaxed crystal, in rev-vdW-DF2."], "values": {"bulk_modulus_in_GPa": 203, "shear_modulus_in_GPa": 81, "Young's_modulus_in_GPa": 215}, "structure": {"cell": {"a": 2.795, "c": 7.999}, "sites": [["Co", "3a", 0, 0, 0], ["O", "3b", 0, 0, 0.5]], "relaxed_in": "rev-vdW-DF2", "starting_structure": "a measured one from the Crystallography Open Database"}, "notes_on_the_results": {"notes": ["Elastic constants in GPa (atoms relaxed under strains of about 2%, x along a and y in the plane of a and b): C₁₁ = 271, C₁₂ = 117, C₁₃ = 185, C₃₃ = 397, C₄₄ = 101, C₁₄ = −26.3.", "A polycrystal, by Hill's mean: bulk modulus 203 GPa, shear modulus 81.3 GPa, Young's modulus 215 GPa, Poisson's ratio 0.32."]}, "run_times": {"this_calculation": ["The learned potential PET-OMat, finite-difference Hessian to precondition DFT's relaxation, 5 runs (4 atoms): 1 s each on 4 vCPUs, summing to 5 s.", "VASP, rev-vdW-DF2 relaxation in a fixed cell for the elastic constants, 5 runs (4 atoms, 26×26×26 k-mesh, spin-polarised, 1 step): 12 to 90 min each on 16 vCPUs, summing to 6.0 h.", "Together these used 96 vCPU-hours."]}}